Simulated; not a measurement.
{"formula": "DyAgSe2", "space_group": "I4_1md", "property": "effective masses", "method": {"name": "r²SCAN without spin–orbit coupling or phonons, as the bare bands' conductivity masses, averaged over each edge's carriers at 300 K", "program": "Our DFT code and BoltzTraP2 26.3.1", "known_error": "We have no test with 4f electrons in the core, and in our tests against HSE06 with spin–orbit coupling, r²SCAN's mean masses were 8% off for the electrons of 12 semiconductors and 13% off for the holes of nine, which were mostly too light."}, "notes": ["A carrier's mass is the harmonic mean over directions.", "The distance to the next band is the least at one k-point, among the states within 0.1 eV of the edge.", "Real 4f levels, which are left out, can lie within the gap, and then take the place of a band edge.", "Spin–orbit coupling splits a degenerate valence top, and can make the holes' density-of-states mass lighter.", "Coordinates of k are in the reciprocal axes of the conventional cell.", "The remaining notes are on the crystal's structure and ground state.", "A real form can lie above another if it is made at high pressure or temperature. DFT can also misrank two forms, as r²SCAN puts rutile above anatase, and hcp Co above bcc.", "Dy is calculated as trivalent, with its 4f electrons held in the core, so their moment and levels are left out. Its PAW file is pslibrary's, regenerated with an added f projector that was set by agreement with VASP.", "r²SCAN puts Cu's and Ag's filled d levels too high, so such a compound's gap is typically 0.6 to 1.1 eV too narrow, and can close."], "structure": {"cell": {"a": 5.655, "c": 12.314}, "sites": [["Ag", "4a", 0, 0, 0], ["Dy", "4a", 0, 0, 0.4644], ["Se", "4a", 0, 0, 0.2303], ["Se", "4a", 0, 0, 0.6951]], "relaxed_in": "r²SCAN", "starting_structure": "a calculated one from the Materials Project"}, "values": {"electron_mass_mₑ": 0.23, "electron_masses_by_direction_mₑ": {"in the ab plane": 0.29, "along c": 0.16}, "electron_density_of_states_mass_mₑ": 0.23, "effective_density_of_conduction_states_at_300_K_per_cm3": 2.8e+18, "conduction_bottom_at": "Γ", "distance_to_the_next_conduction_band_eV": 0.25, "hole_mass_mₑ": 0.49, "hole_masses_by_direction_mₑ": {"in the ab plane": 0.34, "along c": 3.5}, "hole_density_of_states_mass_mₑ": 1.6, "effective_density_of_valence_states_at_300_K_per_cm3": 5.3e+19, "valence_top_at": "zone-boundary point k = (0.5, 0.5, 0)", "distance_to_the_next_valence_band_eV": 0.0}, "ground_state": {"method": "r²SCAN", "program": "our DFT code", "energy_above_hull_meV_per_atom": 37, "magnetic_order_without_4f_moments": "none"}, "notes_on_the_results": {"notes": ["Two bands meet at the valence top, to within 5 meV.", "The remaining notes are on the crystal's structure and ground state.", "The crystal lies 37 meV per atom above another structure of this formula, one built by analogy with a form of DyAgTe₂, in space group P-42_1m."]}, "run_times": {"this_property": ["Our DFT code, r²SCAN single point with band energies, 2 runs (8 atoms, 75 k-points): 14 s (bands at 34 k-points) and 29 s (bands at 122 k-points) on 4 vCPUs (AMD EPYC).", "Our DFT code, r²SCAN single point with band energies, 4 runs (8 atoms, 75 k-points): from 13 s (bands at 173 k-points) to 28 s (bands at 320 k-points) on 16 vCPUs, summing to 74 s.", "BoltzTraP2, band interpolation and Boltzmann transport (8 atoms, 4 bands, 539 irreducible k-points): 13 s on 4 vCPUs (AMD EPYC).", "Together these used 23 vCPU-minutes."]}}